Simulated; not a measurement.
{"formula": "MgPd7As2Te2", "space_group": "I4/mmm", "property": "relaxed structure and formation energy", "method": {"name": "r²SCAN", "program": "dft", "known_error": "On compounds other than oxides and halides in our tests, it missed measured formation enthalpies by 0.06 eV per atom and volumes by 1.6% on average. Its competing phases and elements may have used any of our builds. Put on one zero, their energies agreed within 0.13 meV per atom in nine of ten, but about one magnetic run in fifty ended in another state."}, "notes": ["A learned potential took the relaxation's first steps, and DFT finished it. No distortion of lower symmetry was looked for, except any that an order of spins or orbitals brings, so the crystal may be unstable against one.", "The values with spin–orbit coupling rest on a further run, with no atom moved. All the others leave it out.", "The hull is built from a list of measured and predicted phases of these elements, in the same method. Most of those were relaxed by a learned potential and then loosely by DFT, which in a few left the potential's cell as it was.", "In our tests the cohesive energies of 22 transition metals missed by 0.4 eV per atom on average, and a compound carries its elements' errors in proportion.", "The states at the Fermi level are averaged over about 0.1 eV.", "A label such as Pd1 counts that element's sites, in the structure's order.", "Our list of phases has no other structure of this formula, so none was compared."], "structure": {"cell": {"a": 3.946, "c": 29.353}, "sites": [["Mg", "2a", 0, 0, 0], ["Pd", "2b", 0, 0, 0.5], ["Pd", "4e", 0, 0, 0.2997], ["Pd", "8g", 0, 0.5, 0.0685], ["As", "4e", 0, 0, 0.3828], ["Te", "4e", 0, 0, 0.2076]], "relaxed_in": "r²SCAN", "before_relaxation": {"source": "a calculated one from the Alexandria database", "space_group": "I4/mmm", "cell": {"a": 3.969, "c": 29.758}, "sites": [["Mg", "2a", 0, 0, 0], ["Pd", "2b", 0, 0, 0.5], ["Pd", "4e", 0, 0, 0.2997], ["Pd", "8g", 0, 0.5, 0.0688], ["As", "4e", 0, 0, 0.3826], ["Te", "4e", 0, 0, 0.2085]]}}, "values": {"formation_energy_eV_per_atom": -0.419, "energy_above_hull_meV_per_atom": 74, "cohesive_energy_eV_per_atom": 3.81, "band_gap_eV": 0.0, "states_at_fermi_level_per_eV_per_atom": 0.41, "unenhanced_sommerfeld_coefficient_mJ_per_K2_per_mol_of_atoms": 0.97, "density_g_per_cm3": 8.53, "volume_Å3_per_atom": 19.04, "magnetic_order": "none", "formation_energy_with_spin_orbit_eV_per_atom": -0.415, "band_gap_with_spin_orbit_eV": 0.0, "states_at_fermi_level_with_spin_orbit_per_eV_per_atom": 0.42, "dimensions_of_bonding": 3, "is_polar": false, "nearest_neighbours_Å": {"Pd–As": 2.44, "Pd–Te": 2.7, "Mg–Pd": 2.79}, "neighbours": {"Mg": "12 Pd (4 at 2.79 and 8 at 2.82 Å) [cuboctahedron]", "Pd1": "4 Mg at 2.79 Å and 8 Pd at 2.82 Å [cuboctahedron]", "Pd2": "1 As at 2.44 Å and 5 Te (1 at 2.70 and 4 at 2.80 Å) [PdAsTe₅ octahedron, angles 86 to 94°]", "Pd3": "2 As at 2.44 Å (108° apart), 6 Pd (4 at 2.79 and 2 at 2.82 Å) and 2 Mg at 2.82 Å", "As": "5 Pd at 2.44 Å", "Te": "5 Pd (1 at 2.70 and 4 at 2.80 Å) [TePd₅ square pyramid]"}, "shortest_distances_of_other_pairs_Å": {"Mg–Mg": 3.95}, "lowest_mixture_of_other_formulas": [{"formula": "Pd3As", "space_group": "I-4", "share_of_atoms": 0.333, "formation_energy_eV_per_atom": -0.368, "structure_is_from": "the Materials Project"}, {"formula": "Pd5As2", "space_group": "P6_3", "share_of_atoms": 0.292, "formation_energy_eV_per_atom": -0.376, "structure_is_by_analogy": true}, {"formula": "Pd3Te2", "space_group": "R32", "share_of_atoms": 0.208, "formation_energy_eV_per_atom": -0.398, "structure_is_from": "OQMD"}, {"formula": "MgTe", "space_group": "P6_3mc", "share_of_atoms": 0.167, "formation_energy_eV_per_atom": -1.061, "structure_is_from": "the Materials Project"}], "energy_above_that_mixture_meV_per_atom": 74}, "notes_on_the_results": {"notes": ["Through its 1 As and 5 Te, Pd2 shares edges with 8 Pd, and corners with 8 Pd (Pd–As/Te–Pd 126 to 171°). Through its 2 As, Pd3 shares corners with 8 Pd (Pd–As–Pd 70 to 126°). That count leaves out Mg.", "The formation energy is relative to hcp Mg, fcc Pd (ferromagnetic in r²SCAN, unlike the real metal; the moments lower that metal by about 10 meV per Pd atom), black As (not its usual form) and trigonal Te.", "No lower state came from starting with parallel spins."]}, "run_times": {"relaxation_and_ground_state": ["The learned potential PET-MAD, first guess at the structure, which DFT may not use (12 atoms): 13 s on 4 vCPUs (AMD EPYC).", "r²SCAN single point, 5 runs (12 atoms): from 12 s (49 k-points, spin-polarised) to 25 s (243 k-points, spin-polarised, light settings) on 4 vCPUs, summing to 81 s.", "r²SCAN relaxation, 2 runs (12 atoms): 8 s (200 k-points, 6 steps) and 10 s (400 k-points, 4 steps) on 16 vCPUs (AMD EPYC).", "r²SCAN single point with band energies (12 atoms, 200 k-points, bands at 119 k-points): 19 s on 16 vCPUs (Intel Xeon).", "r²SCAN single point with density of states (12 atoms, 81 k-points, 648-point k-mesh for the density of states): 16 s on 4 vCPUs (AMD EPYC).", "r²SCAN+SOC single point with density of states (12 atoms, 81 k-points, 648-point k-mesh for the density of states): 22 s on 16 vCPUs (AMD EPYC).", "Together these used 23 vCPU-minutes."]}}